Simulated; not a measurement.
{"formula": "Mn5Pt6Cu", "space_group": "Immm", "property": "relaxed structure and formation energy", "method": {"name": "r²SCAN", "program": "our DFT code", "known_error": "On magnetic metals in our tests, it missed measured formation enthalpies by 0.08 eV per atom and volumes by 2% on average. Its competing phases and elements may have used any of our builds. Put on one zero, their energies agreed within 0.13 meV per atom in nine of ten, but about one magnetic run in fifty ended in another state."}, "notes": ["A learned potential took the relaxation's first steps, and DFT finished it. No distortion of lower symmetry was looked for, except any that an order of spins or orbitals brings, so the crystal may be unstable against one.", "The values with spin–orbit coupling rest on a further run, with no atom moved and the spins started along c. All the others leave it out. In our tests on six compounds, our DFT code and VASP differed by 0.01 eV per atom on average in the coupling's effect on the formation energy.", "The hull is built from a list of measured and predicted phases of these elements, in the same method. Most of those were relaxed by a learned potential and then loosely by DFT, which in a few left the potential's cell as it was.", "In our tests the cohesive energies of 22 transition metals missed by 0.4 eV per atom on average, and a compound carries its elements' errors in proportion.", "The states at the Fermi level are averaged over about 0.1 eV.", "A label such as Mn1 counts that element's sites, in the structure's order.", "The formation energy is relative to antiferromagnetic δ-Mn (lower in r²SCAN than its usual form), fcc Pt and fcc Cu.", "Our list of phases has no other structure of this formula, so none was compared.", "r²SCAN can give a metal moments that are too large, or that the real one lacks, and can choose the wrong order.", "r²SCAN's large moments on Mn made several metals' volumes over 5% too large in our tests."], "structure": {"cell": {"a": 3.97, "b": 7.344, "c": 11.921}, "sites": [["Mn", "2a", 0, 0, 0], ["Mn", "4i", 0, 0, 0.3345], ["Mn", "4j", 0.5, 0, 0.1662], ["Pt", "4h", 0, 0.2494, 0.5], ["Pt", "8l", 0, 0.2504, 0.1666], ["Cu", "2d", 0.5, 0, 0.5]], "relaxed_in": "r²SCAN", "before_relaxation": {"source": "a calculated one from the Alexandria database", "space_group": "Immm", "cell": {"a": 4.134, "b": 6.991, "c": 12.385}, "sites": [["Mn", "2a", 0, 0, 0], ["Mn", "4i", 0, 0, 0.34], ["Mn", "4j", 0.5, 0, 0.1697], ["Pt", "4h", 0, 0.257, 0.5], ["Pt", "8l", 0, 0.2468, 0.1668], ["Cu", "2d", 0.5, 0, 0.5]]}}, "values": {"formation_energy_eV_per_atom": -0.68, "energy_above_hull_meV_per_atom": 0, "cohesive_energy_eV_per_atom": 5.19, "band_gap_eV": 0.0, "states_at_fermi_level_per_eV_per_atom": 0.18, "unenhanced_sommerfeld_coefficient_mJ_per_K2_per_mol_of_atoms": 0.43, "density_g_per_cm3": 14.42, "volume_Å3_per_atom": 14.48, "magnetic_order": "antiferromagnetic", "kind_of_order_is_decided_in_this_method": true, "net_moment_μB_per_formula_unit": 0.0, "formation_energy_with_spin_orbit_eV_per_atom": -0.658, "band_gap_with_spin_orbit_eV": 0.0, "states_at_fermi_level_with_spin_orbit_per_eV_per_atom": 0.19, "dimensions_of_bonding": 3, "is_polar": false, "nearest_neighbours_Å": {"Mn–Pt": 2.69, "Pt–Cu": 2.7}, "neighbours": {"Mn1": "8 Pt at 2.71 Å and 4 Mn at 2.81 Å [cuboctahedron]", "Mn2": "8 Pt (2 at 2.69, 4 at 2.70 and 2 at 2.72 Å), 2 Cu at 2.80 Å and 2 Mn at 2.82 Å [cuboctahedron]", "Mn3": "8 Pt (2 at 2.70 and 6 at 2.71 Å) and 4 Mn (2 at 2.81 and 2 at 2.82 Å) [cuboctahedron]", "Pt1": "6 Mn (2 at 2.69, 2 at 2.70 and 2 at 2.71 Å), 2 Cu at 2.70 Å and 4 Pt at 2.81 Å [cuboctahedron]", "Pt2": "7 Mn (2 at 2.70, 4 at 2.71 and 1 at 2.72 Å), 1 Cu at 2.70 Å and 4 Pt at 2.81 Å [cuboctahedron]", "Cu": "8 Pt at 2.70 Å and 4 Mn at 2.80 Å [cuboctahedron]"}, "shortest_distances_of_other_pairs_Å": {"Cu–Cu": 3.97}, "lowest_mixture_of_other_formulas": [{"formula": "MnPt", "space_group": "P4/mmm", "share_of_atoms": 0.667, "formation_energy_eV_per_atom": -0.76, "structure_is_from": "the Materials Project"}, {"formula": "MnPt2Cu", "space_group": "P4/mmm", "share_of_atoms": 0.333, "formation_energy_eV_per_atom": -0.491, "structure_is_from": "OQMD"}], "energy_above_that_mixture_meV_per_atom": -10}, "run_times": {"relaxation_and_ground_state": ["The learned potential PET-OMat, first guess at the structure, which DFT may not use (12 atoms): 9 s on 4 vCPUs (AMD EPYC).", "Our DFT code, r²SCAN single point, 12 runs (12 atoms, spin-polarised): from 14 s (48 k-points) to 96 s (240 k-points, light settings) on 4 vCPUs (Intel Xeon), summing to 10 min.", "Our DFT code, r²SCAN single point, 27 runs (spin-polarised): from 7 s (12 atoms, 300 k-points, light settings) to 2.0 min (24 atoms, 180 k-points, light settings) on 16 vCPUs, summing to 18 min.", "Our DFT code, r²SCAN relaxation, 4 runs (spin-polarised): from 12 s (12 atoms, 243 k-points, 5 steps) to 41 s (12 atoms, 480 k-points, 4 steps) on 16 vCPUs, summing to 95 s.", "Our DFT code, r²SCAN single point with band energies (24 atoms, 270 k-points, bands at 120 k-points, spin-polarised): 1.7 min on 16 vCPUs (Intel Xeon).", "Our DFT code, r²SCAN single point with density of states (24 atoms, 64 k-points, 512-point k-mesh for the density of states, spin-polarised): 70 s on 16 vCPUs (Intel Xeon).", "Our DFT code, r²SCAN+SOC single point with density of states (24 atoms, 64 k-points, 512-point k-mesh for the density of states): 4.4 min on 16 vCPUs (Intel Xeon).", "Together these used 7.9 vCPU-hours."]}}